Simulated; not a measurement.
{"formula": "Ag2MoI4O14", "space_group": "C2/c", "property": "relaxed structure and ground state", "method": {"name": "SCAN", "program": "VASP 6.6.1", "in_general": "The crystal is relaxed with density functional theory in VASP, a plane-wave PAW code, using SCAN, a meta-GGA functional, with spin. DFT starts from a learned potential's guess (PET-MAD or PET-OMat) where that lies near the starting structure, and from the starting structure too where the guess goes far. A few collinear magnetic orders are tried wherever a moment survives, and the relaxation keeps the starting symmetry unless such an order lowers it. All this is at 0 K, for perfectly ordered crystals, without zero-point energy, spin–orbit coupling, a Hubbard U or long-range dispersion forces. VASP gives the energies, forces and stresses, and our own optimiser moves the atoms and the cell, with the stress corrected for the finite cutoff."}, "values": {"volume_Å3_per_atom": 14.52, "density_g_per_cm3": 5.68, "formation_energy_eV_per_atom": -0.679, "band_gap_eV": 2.0, "least_direct_gap_eV": 2.13, "magnetic_order": "none"}, "structure": {"cell": {"a": 12.456, "b": 5.684, "c": 17.44, "beta": 98.92}, "sites": [["Ag", "8f", 0.173, -0.0006, 0.4614], ["Mo", "4e", 0, 0.9275, 0.25], ["I", "8f", 0.0445, 0.4167, 0.589], ["I", "8f", 0.2133, 0.506, 0.8264], ["O", "8f", 0.0126, 0.1505, 0.8591], ["O", "8f", 0.0482, 0.3045, 0.9976], ["O", "8f", 0.1105, 0.1123, 0.2551], ["O", "8f", 0.1152, 0.3699, 0.7484], ["O", "8f", 0.1204, 0.3897, 0.39], ["O", "8f", 0.1642, 0.2565, 0.5684], ["O", "8f", 0.2361, 0.2548, 0.1211]], "relaxed_in": "SCAN", "starting_structure": "a measured one from the Crystallography Open Database", "before_relaxation": {"space_group": "C2/c", "cell": {"a": 12.629, "b": 5.703, "c": 17.521, "beta": 99.78}, "sites": [["Ag", "8f", 0.1768, 0.0036, 0.461], ["Mo", "4e", 0, 0.9341, 0.25], ["I", "8f", 0.0413, 0.3962, 0.5886], ["I", "8f", 0.213, 0.4908, 0.8254], ["O", "8f", 0.0134, 0.1367, 0.8604], ["O", "8f", 0.0485, 0.3008, 0.9992], ["O", "8f", 0.1087, 0.1181, 0.2569], ["O", "8f", 0.1119, 0.3606, 0.7482], ["O", "8f", 0.127, 0.4086, 0.3911], ["O", "8f", 0.1612, 0.2468, 0.571], ["O", "8f", 0.2321, 0.2707, 0.1258]]}}, "measured": ["Measured at an unlisted temperature: a = 12.629 Å, b = 5.703 Å, c = 17.521 Å and β = 99.78° (Sun et al., Dalton Transactions, 2009; COD 7024506). The relaxed volume is 1.9% smaller. In the measured cell, the relaxed fractional coordinates put every atom within 0.14 Å of its measured place."], "notes_on_the_results": {"notes": ["Relaxed Ag₂MoI₄O₁₄: space group C2/c, 42 atoms in the primitive cell, 14.52 Å³ per atom, 5.68 g/cm³", "Neighbours: Ag has 6 O at 2.39 to 2.61 Å [distorted AgO₆ trigonal prism]. Mo has 6 O (2 at 1.72, 2 at 1.94 and 2 at 2.22 Å, the nearest two 105° apart) [MoO₆ octahedron, uneven bonds, angles 77 to 105°]. I1 has 5 O (3 at 1.83 to 1.95 and 2 at 2.25 to 2.41 Å). I2 has 3 O (1 at 1.80, 1 at 1.82 and 1 at 1.85 Å) [IO₃ trigonal pyramid]. O1 has 1 Mo at 1.94 Å, 1 I at 1.95 Å (Mo–O–I 131°) and 1 Ag at 2.61 Å. O2 and O5 have 2 I (1 at 1.82 to 1.87 and 1 at 2.25 to 2.41 Å) and 1 Ag at 2.47 to 2.58 Å. O3 has 1 Mo at 1.72 Å. O4 has 1 I at 1.85 Å and 1 Mo at 2.22 Å (I–O–Mo 132°). O6 has 1 I at 1.83 Å and 2 Ag at 2.39 and 2.58 Å. O7 has 1 I at 1.80 Å and 1 Ag at 2.41 Å (I–O–Ag 128°). The shortest Ag–Ag distance is 3.57 Å and Ag–Mo 3.99 Å.", "Formation energy: −0.679 eV per atom, from fcc Ag (space group Fm-3m), bcc Mo (space group Im-3m), solid I₂ (space group Cmce) and O₂ molecules.", "Magnetism: no moments survive from a start with parallel spins.", "Band gap (SCAN): 2.00 eV, indirect, from the zone-boundary point k = (1, 0, 0) to a point near k = (0, 0.45, 0). The least direct gap is 2.13 eV, at a point near k = (0.78, 0.03, −0.03). Here k is in the reciprocal axes of the conventional cell."]}, "run_times": {"this_calculation": ["The learned potential PET-MAD, first guess at the structure, which DFT may not use (42 atoms): 20 s on 4 vCPUs (AMD EPYC).", "VASP, SCAN single point (42 atoms, 12 k-points, spin-polarised, light settings): 20 min on 16 vCPUs (Intel Xeon).", "The learned potential PET-OMat, finite-difference Hessian to precondition DFT's relaxation, 2 runs (42 atoms): 14 to 17 s each on 4 vCPUs.", "VASP, SCAN relaxation (42 atoms, 12 k-points, 8 steps): 56 min on 16 vCPUs (Intel Xeon).", "VASP, SCAN relaxation (42 atoms, 48 k-points, 3 steps): 35 min on 32 vCPUs (AMD EPYC).", "VASP, SCAN single point with band energies (42 atoms, 15 k-points, bands at 103 k-points): 51 min on 16 vCPUs (Intel Xeon).", "Together these used 52 vCPU-hours."]}}